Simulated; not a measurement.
{"formula": "Li2Mn(SO4)2", "space_group": "P2_1/c", "property": "electric field gradients and quadrupole couplings", "method": {"name": "r²SCAN+U (U = 1.7 eV on Mn)", "program": "dft", "known_error": "In our tests on 74 crystals, none a known magnet or with a U, 83 quadrupole couplings lay typically 10% from the measured ones, but small ones can be far off, and in four salts with nearly degenerate d orbitals Fe's Mössbauer splittings were mostly 1.6 to 3 times too large."}, "notes": ["The gradients are for atoms at rest. Vzz is the tensor's principal value of largest size. A coupling is the size of eQVzz/h, for the isotope's tabulated quadrupole moment Q (Stone, IAEA, INDC(NDS)-0833, 2021). A site's number counts its element's sites in the structure's order.", "The gradients are those of the magnetic state, whose order, uneven filling of the orbitals or slight distortion can give a site a gradient or an asymmetry that the structure's symmetry forbids. Where it makes a site's atoms differ, the largest is given. An NQR line leaves out the hyperfine field of that order, which would split it.", "The remaining notes are on the crystal's structure and ground state.", "In our tests on oxides of divalent Mn or Ni, the gap in r²SCAN with a U was mostly too narrow, by up to 1.8 eV.", "r²SCAN+U can choose the wrong magnetic order, or give one to a crystal that really has none."], "structure": {"cell": {"a": 4.991, "b": 8.321, "c": 8.852, "beta": 121.07}, "sites": [["Li", "4e", 0.0181, 0.1305, 0.6047], ["Mn", "2a", 0, 0, 0], ["S", "4e", 0.3315, 0.6976, 0.2984], ["O", "4e", 0.1768, 0.5857, 0.1494], ["O", "4e", 0.1914, 0.6392, 0.7456], ["O", "4e", 0.2886, 0.6467, 0.4449], ["O", "4e", 0.3295, 0.2037, 0.1372]], "relaxed_in": "r²SCAN+U (U = 1.7 eV on Mn)", "starting_structure": "a calculated one from the Materials Project"}, "values": {"sites": {"Li": {"Vzz_1e21_V_per_m2": -0.068, "asymmetry": 0.04, "isotope": "7Li", "quadrupole_coupling_size_MHz": 0.066, "highest_NQR_line_MHz": 0.033}, "Mn": {"Vzz_1e21_V_per_m2": -2.36, "asymmetry": 0.53, "Vzz_axis": "at 22° to its shortest bond (to O)", "isotope": "55Mn", "quadrupole_coupling_size_MHz": 18.8, "highest_NQR_line_MHz": 5.37}, "S": {"Vzz_1e21_V_per_m2": -0.69, "asymmetry": 0.69, "isotope": "33S", "quadrupole_coupling_size_MHz": 1.16, "highest_NQR_line_MHz": 0.626}, "O1": {"Vzz_1e21_V_per_m2": 13.5, "asymmetry": 0.14, "isotope": "17O", "quadrupole_coupling_size_MHz": 8.38, "highest_NQR_line_MHz": 2.5}, "O2": {"Vzz_1e21_V_per_m2": 14.0, "asymmetry": 0.14, "isotope": "17O", "quadrupole_coupling_size_MHz": 8.68, "highest_NQR_line_MHz": 2.59}, "O3": {"Vzz_1e21_V_per_m2": 14.1, "asymmetry": 0.04, "isotope": "17O", "quadrupole_coupling_size_MHz": 8.73, "highest_NQR_line_MHz": 2.62}, "O4": {"Vzz_1e21_V_per_m2": 13.8, "asymmetry": 0.28, "isotope": "17O", "quadrupole_coupling_size_MHz": 8.56, "highest_NQR_line_MHz": 2.53}}}, "ground_state": {"method": "r²SCAN+U", "program": "dft", "energy_above_hull_meV_per_atom": 0, "magnetic_order": "antiferromagnetic"}, "notes_on_the_results": {"notes": ["By Löwdin's projections, Mn's d orbitals hold 5.18 electrons, and dxy + dx²−y² − (dxz + dyz)/2 − dz² is −0.01, with z along the axis of Vzz. These counts move charge from anions to cations, so they compare only between sites with like neighbours, and to about 0.03 electron. A positive imbalance makes Vzz more positive, but uneven p orbitals, which aren't counted, often outweigh it."]}, "run_times": {"this_property": ["r²SCAN+U single point with electric field gradients (26 atoms, 144 k-points, spin-polarised): 43 s on 16 vCPUs (AMD EPYC).", "r²SCAN+U single point (26 atoms, 144 k-points, spin-polarised): 51 s on 16 vCPUs (AMD EPYC).", "Together these used 25 vCPU-minutes."]}}